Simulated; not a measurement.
{"formula": "CaCrSi2O6", "space_group": "Pbca", "property": "altermagnetism and spin splitting", "method": {"name": "r²SCAN+U (U = 1 eV on Cr)", "program": "dft", "known_error": "Its classing of a given order agreed with a second analysis for all 137 antiferromagnets in our tests, so it is as sure as the calculated order and structure."}, "notes": ["These values belong to the calculated collinear order, which may well not be the real one, and another order would have others.", "In the calculated order, spins are opposed in all of the Cr–Cr pairs at 4.99 Å and in none at 5.06 Å. The real crystal's pattern can be another.", "The remaining notes are on the crystal's structure and ground state.", "In our tests on oxides, the gap in r²SCAN with a U missed measured ones by 0.5 eV on average, and was about as often too wide as too narrow.", "r²SCAN+U can choose the wrong magnetic order, or give one to a crystal that really has none."], "caution": "Some of these results are doubtful; see the notes after them.", "structure": {"cell": {"a": 5.421, "b": 19.037, "c": 9.592}, "sites": [["Ca", "8c", 0.1138, 0.1238, 0.1468], ["Cr", "8c", 0.1219, 0.1257, 0.527], ["Si", "8c", 0.0767, 0.7225, 0.6705], ["Si", "8c", 0.2603, 0.0186, 0.8369], ["O", "8c", 0.0211, 0.5361, 0.7213], ["O", "8c", 0.0564, 0.6941, 0.1708], ["O", "8c", 0.0723, 0.6851, 0.5211], ["O", "8c", 0.1436, 0.1915, 0.7232], ["O", "8c", 0.1857, 0.5674, 0.9688], ["O", "8c", 0.2622, 0.566, 0.3607]], "relaxed_in": "r²SCAN+U (U = 1 eV on Cr)", "starting_structure": "a calculated one from the Materials Project"}, "values": {"is_altermagnet": false, "largest_spin_moment_within_a_sphere_μB": 3.09, "best_other_order_less_best_altermagnet_meV_per_magnetic_atom": -0.4}, "ground_state": {"method": "r²SCAN+U", "program": "dft", "energy_above_hull_meV_per_atom": 101, "magnetic_order": "antiferromagnetic", "kind_of_order_is_decided_in_this_method": false}, "notes_on_the_results": {"notes": ["It isn't an altermagnet, since an inversion takes one spin's atoms to the other's, which makes the two spins' bands the same at every k-point. Of the orders that were searched, the best altermagnet lies within 0.5 meV per Cr of it, which is too close to rank. That compares the best order of each sort on the structure and k-points of the search's rougher runs, and so leaves out what each gains by relaxing.", "The remaining notes are on the crystal's structure and ground state.", "Another structure of this formula, one from the Materials Project in space group C2/c, lies 23 meV per atom below the crystal.", "The lowest calculated mixture of competing phases rests on the fitted energy of Cr, with which that metal's compounds are usually off by 0.1 eV for each of its atoms, and seldom by over 0.3. Alloys and other metal-rich compounds of Cr are left out in r²SCAN+U, and one of them might lower the mixture.", "The magnetic order is undecided, since the lowest states are too close to rank with confidence."]}}